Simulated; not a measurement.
{"formula": "C16H16N2O4", "space_group": "P-1", "property": "refractive index and optical absorption", "method": {"name": "r²SCAN+rVV10 by independent particles, moved to HSE06's gap, without excitons, local fields, phonons or spin–orbit coupling", "program": "dft", "known_error": "In our tests on three crystals of molecules or rare-gas atoms the refractive index was 6 to 9% too high, partly because their relaxed cells are denser than the measured ones."}, "notes": ["Local fields, which are strong in a molecule or a molecular ion, would lower the index most along its bonds, and can halve the birefringence, though they hardly changed a carbonate's.", "The onsets rest on HSE06's gap, which is too narrow in such crystals, and leave out excitons, which lower a real edge and so take back much of that error, or reverse it. In our two tests, that gap lay 0.3 and 0.4 eV above the measured edge of absorption.", "Coordinates of k are in the reciprocal axes of the conventional cell.", "The remaining notes are on the crystal's structure and ground state.", "In a crystal of molecules, the gap in r²SCAN+rVV10 was typically 35 to 45% narrower than by G₀W₀ in our tests."], "structure": {"cell": {"a": 4.393, "b": 4.954, "c": 15.203, "alpha": 90.03, "beta": 83.06, "gamma": 88.91}, "sites": [["C", "2i", 0.0383, 0.4246, 0.2344], ["C", "2i", 0.0374, 0.5729, 0.8522], ["C", "2i", 0.0915, 0.237, 0.087], ["C", "2i", 0.2497, 0.2292, 0.2596], ["C", "2i", 0.2962, 0.0401, 0.1115], ["C", "2i", 0.3323, 0.2392, 0.3508], ["C", "2i", 0.3738, 0.0385, 0.1969], ["C", "2i", 0.3771, 0.9499, 0.536], ["H", "2i", 0.0292, 0.2405, 0.0201], ["H", "2i", -0.0122, 0.4288, 0.6514], ["H", "2i", 0.2014, 0.4227, 0.8701], ["H", "2i", 0.1761, 0.0836, 0.539], ["H", "2i", 0.3118, 0.7457, 0.5201], ["H", "2i", 0.3945, 0.8895, 0.0641], ["H", "2i", 0.405, 0.1059, 0.6642], ["H", "2i", 0.463, 0.1125, 0.7852], ["O", "2i", 0.0919, 0.392, 0.707], ["O", "2i", 0.2299, 0.4264, 0.4027], ["N", "2i", 0.4813, 0.9527, 0.6229]], "relaxed_in": "r²SCAN+rVV10", "starting_structure": "a measured one from the Crystallography Open Database"}, "values": {"refractive_index_at_long_wavelengths": 1.8, "electronic_permittivity": 3.25, "refractive_index_at_589_nm": 1.86, "refractive_index_at_589_nm_by_polarisation": {"at 42° from a": 1.51, "at 48° from b": 1.99, "at 41° from c": 2.03}, "birefringence_at_long_wavelengths": 0.447, "birefringence_at_589_nm": 0.518, "abbe_number": 18, "onset_of_direct_absorption_at_1_per_μm_eV": 3.99, "onset_above_band_gap_eV": 0.16, "onset_of_direct_absorption_at_10_per_μm_eV": 4.05, "direct_absorption_at_589_nm_per_μm": 0, "efficiency_of_an_ideal_solar_cell_0.5_μm_thick_by_direct_absorption_percent": 0.0}, "ground_state": {"method": "r²SCAN+rVV10", "program": "dft", "energy_above_hull_meV_per_atom": 163, "magnetic_order": "none"}, "notes_on_the_results": {"notes": ["Every transition is moved up by 0.76 eV, which makes the least direct gap 3.99 eV, as in HSE06. The band gap in HSE06 is 3.82 eV, and without phonons nothing is absorbed between the two.", "The transition across r²SCAN+rVV10's least direct gap, at the zone-boundary point k = (0, 0.5, 0), is allowed: its Kane energy 2|p|²/m is 1.25 eV, as a mean over polarisations. That is summed over the 2 transitions within about 0.03 eV of the lowest. Another strong transition lies only 0.11 eV higher, and isn't counted.", "Some polarisation reaches 1 per μm at 3.99 eV, and at 4.18 eV all of them do, a spread of 0.20 eV. The first polarisation lies at 48° from b and the last at 32° from c, 90° apart.", "Up to 11 eV, the mean ε₂, smoothed by 0.1 eV, has peaks of 2.7 at 4.6 eV, 7.4 at 5.6 eV and 1.9 at 6.7 eV.", "The remaining notes are on the crystal's structure and ground state.", "Its volume ends 7% smaller than in the measured structure from which it began. The calculation leaves out thermal and zero-point expansion."]}, "run_times": {"this_property": ["HSE06 single point with band energies (38 atoms, 18 k-points, bands at 6 k-points): 14 s on 16 vCPUs (Intel Xeon).", "r²SCAN+rVV10 single point with independent-particle optics (38 atoms, 60 k-points, 30-point k-mesh for the optics, 142 bands, k·p interpolation between the k-points): 32 s on 16 vCPUs (Intel Xeon).", "r²SCAN+rVV10 single point with independent-particle optics (38 atoms, 60 k-points, 1 k-point for the optics, 52 empty bands): 16 s on 16 vCPUs (Intel Xeon).", "Together these used 17 vCPU-minutes."]}}